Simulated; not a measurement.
{"formula": "Mn3In2Sb3O14", "space_group": "C2/m", "property": "Bader charges", "method": {"name": "r²SCAN+U (U = 1.7 eV on Mn), with Bader's analysis of the density", "program": "our DFT code", "known_error": "In our tests on over 100 crystals, our DFT code's and VASP's mean charges of an element differed by 0.01 e in the median, and by about 0.3 e at most, in perchlorates, where our DFT code's match a calculation with all the electrons."}, "notes": ["Sites are numbered by element in the order of the structure's list, and are given only where an element's atoms differ by 0.05 e or more.", "A Bader charge is not an oxidation state: in a salt it's usually smaller, and in an alloy it also counts how the atoms share the space.", "Our own script averages the atoms' charges, and gives any maximum of the density on a bond between two like atoms of a non-metal or metalloid to those atoms.", "The values leave out spin–orbit coupling.", "The remaining notes are on the crystal's structure and ground state.", "In our tests on oxides of divalent Mn or Ni, the gap in r²SCAN with a U was mostly too narrow, by up to 1.8 eV.", "r²SCAN+U can choose the wrong magnetic order, or give one to a crystal that really has none."], "caution": "The crystal's structure or ground state is in some doubt; see the notes after the results.", "structure": {"cell": {"a": 12.165, "b": 7.097, "c": 7.252, "beta": 124.18}, "sites": [["Mn", "2a", 0, 0, 0], ["Mn", "2b", 0, 0.5, 0], ["Mn", "2c", 0, 0, 0.5], ["In", "4f", 0.25, 0.25, 0.5], ["Sb", "2d", 0, 0.5, 0.5], ["Sb", "4e", 0.25, 0.25, 0], ["O", "4i", 0.1271, 0, 0.3815], ["O", "4i", 0.1701, 0, 0.9372], ["O", "4i", 0.4034, 0, 0.6392], ["O", "8j", 0.119, 0.289, 0.6782], ["O", "8j", 0.1285, 0.3009, 0.0901]], "relaxed_in": "r²SCAN+U (U = 1.7 eV on Mn)", "starting_structure": "a calculated one from the Materials Project"}, "values": {"mean_charges_e": {"Mn": 1.68, "In": 1.98, "Sb": 3.12, "O": -1.31}, "charges_of_unlike_sites_e": {"Mn1": 1.59, "Mn2": 1.88, "Mn3": 1.58, "O1": -1.3, "O2": -1.34, "O3": -1.29, "O4": -1.34, "O5": -1.28}, "mean_basin_volumes_Å3": {"Mn": 9.8, "In": 12.5, "Sb": 8.7, "O": 12.7}}, "ground_state": {"method": "r²SCAN+U", "program": "our DFT code", "energy_above_hull_meV_per_atom": 40, "magnetic_order": "ferrimagnetic", "kind_of_order_is_decided_in_this_method": false}, "notes_on_the_results": {"notes": ["The remaining notes are on the crystal's structure and ground state.", "The magnetic order is undecided, since the lowest states are too close to rank with confidence."]}, "run_times": {"this_property": ["Our DFT code, r²SCAN+U single point with Bader charges (22 atoms, 144 k-points, spin-polarised): 43 s on 16 vCPUs (AMD EPYC)."]}}